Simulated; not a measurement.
{"formula": "ZnNi5Se8", "space_group": "F-43m", "property": "Bader charges", "method": {"name": "r²SCAN, with Bader's analysis of the density", "program": "our DFT code", "known_error": "In our tests on over 100 crystals, our DFT code's and VASP's mean charges of an element differed by 0.01 e in the median, and by about 0.3 e at most, in perchlorates, where our DFT code's match a calculation with all the electrons."}, "notes": ["Sites are numbered by element in the order of the structure's list, and are given only where an element's atoms differ by 0.05 e or more.", "A Bader charge is not an oxidation state: in a salt it's usually smaller, and in an alloy it also counts how the atoms share the space.", "Our own script averages the atoms' charges, and gives any maximum of the density on a bond between two like atoms of a non-metal or metalloid to those atoms.", "Electrons between the atoms, as in an electride, count as an atom's unless the density has a maximum there.", "The remaining notes are on the crystal's structure and ground state.", "Without a U, r²SCAN can turn an insulating sulfide or selenide with moments into a metal, as r²SCAN did GaV₄S₈ in our tests, though most such metals had no gap in HSE06 either.", "r²SCAN can give a metal moments that are too large, or that the real one lacks, and can choose the wrong order."], "values": {"mean_charges_e": {"Zn": 0.76, "Ni": 0.56, "Se": -0.45}, "charges_of_unlike_sites_e": {"Ni1": 0.45, "Ni2": 0.59, "Se1": -0.41, "Se2": -0.49}, "mean_basin_volumes_Å3": {"Zn": 14.4, "Ni": 11.5, "Se": 23.5}}, "structure": {"cell": {"a": 10.124}, "sites": [["Zn", "4a", 0, 0, 0], ["Ni", "4c", 0.25, 0.25, 0.25], ["Ni", "16e", 0.624, 0.624, 0.624], ["Se", "16e", 0.3838, 0.3838, 0.3838], ["Se", "16e", 0.863, 0.863, 0.863]], "relaxed_in": "r²SCAN", "starting_structure": "a calculated one from the Alexandria database"}, "ground_state": {"method": "r²SCAN", "program": "our DFT code", "energy_above_hull_meV_per_atom": 46, "magnetic_order": "ferrimagnetic"}, "run_times": {"this_property": ["Our DFT code, r²SCAN single point with Bader charges (14 atoms, 7×7×7 k-mesh, spin-polarised): 4.5 min on 4 vCPUs (Intel Xeon)."]}}